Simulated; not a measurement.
{"formula": "Ba3Zn2Ga3", "space_group": "Cmcm", "property": "Bader charges", "method": {"name": "r²SCAN, with Bader's analysis of the density", "program": "our DFT code", "known_error": "In our tests on over 100 crystals, our DFT code's and VASP's mean charges of an element differed by 0.01 e in the median, and by about 0.3 e at most, in perchlorates, where our DFT code's match a calculation with all the electrons."}, "notes": ["Sites are numbered by element in the order of the structure's list, and are given only where an element's atoms differ by 0.05 e or more.", "A Bader charge is not an oxidation state: in a salt it's usually smaller, and in an alloy it also counts how the atoms share the space.", "Our own script averages the atoms' charges, and gives any maximum of the density on a bond between two like atoms of a non-metal or metalloid to those atoms.", "Electrons between the atoms, as in an electride, count as an atom's unless the density has a maximum there."], "structure": {"cell": {"a": 4.336, "b": 12.592, "c": 16.796}, "sites": [["Ba", "4c", 0, 0.1555, 0.25], ["Ba", "8f", 0, 0.4539, 0.1032], ["Zn", "8f", 0, 0.2511, 0.609], ["Ga", "4c", 0, 0.8592, 0.25], ["Ga", "8f", 0, 0.182, 0.0334]], "relaxed_in": "r²SCAN", "starting_structure": "a calculated one from the Alexandria database"}, "values": {"mean_charges_e": {"Ba": 1.12, "Zn": -0.49, "Ga": -0.79}, "charges_of_unlike_sites_e": {"Ga1": -1.08, "Ga2": -0.65}, "mean_basin_volumes_Å3": {"Ba": 30.7, "Zn": 22.8, "Ga": 30.5}}, "ground_state": {"method": "r²SCAN", "program": "our DFT code", "energy_above_hull_meV_per_atom": 50, "magnetic_order": "none"}, "run_times": {"this_property": ["Our DFT code, r²SCAN single point with Bader charges (16 atoms, 192 k-points): 30 s on 16 vCPUs (AMD EPYC)."]}}